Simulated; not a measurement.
{"formula": "K2USn2S6", "space_group": "C2/m", "property": "Bader charges", "method": {"name": "r²SCAN+rVV10, with Bader's analysis of the density", "program": "our DFT code", "known_error": "In our tests on over 100 crystals, our DFT code's and VASP's mean charges of an element differed by 0.01 e in the median, and by about 0.3 e at most, in perchlorates, where our DFT code's match a calculation with all the electrons."}, "notes": ["A Bader charge is not an oxidation state: in a salt it's usually smaller, and in an alloy it also counts how the atoms share the space.", "Our own script averages the atoms' charges, and gives any maximum of the density on a bond between two like atoms of a non-metal or metalloid to those atoms.", "The values leave out spin–orbit coupling.", "The remaining notes are on the crystal's structure and ground state.", "The ground state's two gaps alone don't show whether spin–orbit coupling has inverted the bands.", "With spin–orbit coupling a gap in r²SCAN+rVV10 is usually too narrow, unless the bands are inverted, so it needn't be nearer the real one than the gap without."], "caution": "The crystal's structure or ground state is in some doubt; see the notes after the results.", "values": {"mean_charges_e": {"K": 0.82, "U": 2.15, "Sn": 1.15, "S": -1.02}, "mean_basin_volumes_Å3": {"K": 21.8, "U": 17.8, "Sn": 22.0, "S": 32.5}}, "structure": {"cell": {"a": 7.14, "b": 12.113, "c": 7.594, "beta": 109.16}, "sites": [["K", "4g", 0, 0.1767, 0], ["U", "2c", 0, 0, 0.5], ["Sn", "4h", 0, 0.331, 0.5], ["S", "4i", 0.2286, 0, 0.3033], ["S", "8j", 0.2217, 0.1549, 0.6976]], "relaxed_in": "r²SCAN+rVV10", "starting_structure": "a calculated one from the Alexandria database"}, "ground_state": {"method": "r²SCAN+rVV10", "program": "our DFT code", "energy_above_hull_meV_per_atom": 70, "magnetic_order": "none"}, "notes_on_the_results": {"notes": ["The basins leave out 3% of the cell, where the density is under 0.001 electrons per bohr³.", "The remaining notes are on the crystal's structure and ground state.", "At its size, the gap in r²SCAN+rVV10 is typically 20 to 40% too narrow, by our tests, and can be under half the real one."]}, "run_times": {"this_property": ["Our DFT code, r²SCAN+rVV10 single point with Bader charges (11 atoms, 135 k-points): 21 s on 16 vCPUs (Intel Xeon)."]}}